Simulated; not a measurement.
{"formula": "Rb7EuFe6O2(PO4)8", "space_group": "P-1", "property": "orbital make-up of the electronic states", "method": {"name": "r²SCAN+U (U = 2.5 eV on Fe), with Löwdin's projections of the states", "program": "our DFT code", "known_error": "In our tests on eleven compounds of Cr to Ni, VASP's U, which acts on other orbitals than our DFT code's, gave the d states 1 to 9 points more of the valence edge, in one made the lowest empty state another band's, and moved the d states' centre up by up to 0.4 eV and the anion's p down by up to 0.6 in the five where those were compared, while another choice of orbitals often changes a share by 10 to 60% of itself."}, "notes": ["Our DFT code projects the states on free atoms' orbitals, made orthogonal by Löwdin's method, and our own script averages over energy, so counts and shares are approximate.", "A shell's centre is the mean energy of the middle 80% of its filled states, over all its element's atoms, and its marks are the means around their 10% and 90% points. Its count includes its share of the bonds, so a formally empty shell has one too.", "What a shell has below the lowest energy that is counted, as in the 2s bands of N, O and F, is left out, so its count can be short.", "Energies are from the valence-band top, and states are counted down to −12 eV, or −17 for Rb 4p. A shell may have gaps between its marks, so its centre is a mean and needn't be a level. Weight in a distant band can pull a mark far out, and the centre too.", "The U lowers the filled states of the shell that it acts on and raises the empty ones, so these figures depend on its size.", "The shares of the highest filled and the lowest empty state are means over any states that are degenerate with them. Those within 0.3 eV can differ, since a flatter band nearby can outweigh that state.", "The rest of the states lies in shells that aren't named, such as most elements' outer s, or in no orbital, as between the atoms. Most metals' empty p shells aren't projected on, so their neighbours' counts and shares take in part of that weight.", "The d shell of Eu is wide enough to take in part of the neighbours' states, so its weight in the filled states can be too high.", "These states are calculated without spin–orbit coupling, which would split Eu 4f and Rb 4p.", "The remaining notes are on the crystal's structure and ground state.", "r²SCAN puts Eu's filled 4f levels too high, which narrows the gap of a compound of divalent Eu or closes it, and its volume can be 5% too small. It also binds trivalent Eu too weakly, by about 0.6 eV for each Eu atom beyond its usual error, in our test against measurement.", "Beside the open 4f shell of trivalent Ce, Eu or Yb, the gap in r²SCAN+U usually opens at the 4f levels, and was 4 to 8 times too narrow in our tests on five oxides.", "r²SCAN+U can choose the wrong magnetic order, or give one to a crystal that really has none."], "caution": "The crystal's structure or ground state is in some doubt; see the notes after the results.", "structure": {"cell": {"a": 9.324, "b": 9.93, "c": 10.029, "alpha": 92.02, "beta": 93.95, "gamma": 116.08}, "sites": [["Rb", "1a", 0, 0, 0], ["Rb", "2i", 0.126, 0.975, 0.3754], ["Rb", "2i", 0.1823, 0.4398, 0.9064], ["Rb", "2i", 0.4257, 0.791, 0.6587], ["Eu", "1g", 0, 0.5, 0.5], ["Fe", "2i", 0.3353, 0.0933, 0.7551], ["Fe", "2i", 0.3418, 0.4222, 0.2774], ["Fe", "2i", 0.3452, 0.8937, 0.0337], ["P", "2i", 0.0589, 0.7573, 0.783], ["P", "2i", 0.2902, 0.3307, 0.5704], ["P", "2i", 0.3045, 0.7338, 0.3075], ["P", "2i", 0.4107, 0.2321, 0.0387], ["O", "2i", 0.08, 0.6288, 0.712], ["O", "2i", 0.1166, 0.2704, 0.218], ["O", "2i", 0.1265, 0.7828, 0.9316], ["O", "2i", 0.1471, 0.9032, 0.7092], ["O", "2i", 0.165, 0.3914, 0.5547], ["O", "2i", 0.2075, 0.7141, 0.4287], ["O", "2i", 0.2155, 0.1751, 0.6283], ["O", "2i", 0.2424, 0.8053, 0.199], ["O", "2i", 0.2834, 0.5801, 0.2497], ["O", "2i", 0.3175, 0.2189, 0.9004], ["O", "2i", 0.3215, 0.086, 0.1085], ["O", "2i", 0.339, 0.3058, 0.4297], ["O", "2i", 0.4122, 0.3672, 0.1195], ["O", "2i", 0.413, 0.7332, 0.9724], ["O", "2i", 0.4335, 0.4407, 0.6632], ["O", "2i", 0.432, 0.0071, 0.8765], ["O", "2i", 0.4834, 0.8379, 0.3551]], "relaxed_in": "r²SCAN+U (U = 2.5 eV on Fe)", "starting_structure": "a calculated one from the Materials Project"}, "values": {"filled_shells": {"Rb 4p": {"electrons_per_atom": 6.0, "centre_eV": -9.28, "lower_mark_eV": -9.6, "upper_mark_eV": -9.0}, "Eu 5d": {"electrons_per_atom": 1.2, "centre_eV": -3.76, "lower_mark_eV": -7.2, "upper_mark_eV": -1.2}, "Eu 4f": {"electrons_per_atom": 6.2, "centre_eV": -1.02, "lower_mark_eV": -1.9, "upper_mark_eV": -0.4}, "Fe 3d": {"electrons_per_atom": 5.6, "centre_eV": -5.63, "lower_mark_eV": -7.5, "upper_mark_eV": -1.8}, "P 3p": {"electrons_per_atom": 1.0, "centre_eV": -5.23, "lower_mark_eV": -6.9, "upper_mark_eV": -2.9}, "O 2p": {"electrons_per_atom": 5.1, "centre_eV": -2.96, "lower_mark_eV": -6.6, "upper_mark_eV": -0.8}}, "shares_within_0.3_eV_of_the_valence_band_top_percent": {"O 2p": 74, "Fe 3d": 15, "Eu 4f": 9, "the rest": 3}, "shares_within_0.3_eV_of_the_conduction_band_bottom_percent": {"Eu 4f": 85, "O 2p": 13, "the rest": 2}, "shares_of_the_highest_filled_state_percent": {"O 2p": 77, "Fe 3d": 20, "the rest": 3}, "shares_of_the_lowest_empty_state_percent": {"Eu 4f": 87, "O 2p": 11, "the rest": 2}, "other_spins_edge_below_the_valence_band_top_eV": 0.05, "other_spins_edge_above_the_conduction_band_bottom_eV": 2.08, "top_and_bottom_have_opposite_spins": true}, "ground_state": {"method": "r²SCAN+U", "program": "our DFT code", "energy_above_hull_meV_per_atom": 0, "magnetic_order": "ferrimagnetic", "kind_of_order_is_decided_in_this_method": false}, "notes_on_the_results": {"notes": ["The highest energy at which Rb 4p holds most of the states is −9.03 eV, and the next band begins 0.15 eV above that.", "The remaining notes are on the crystal's structure and ground state.", "Its Eu has a moment of about 6 μB, which marks it as trivalent, or nearly so. The real trivalent ion has no moment in its ground state, since its orbital moment, which is left out here, cancels its spin. r²SCAN+U also puts its one empty majority-spin 4f level at or just above the Fermi level, which closes any real gap or makes it far too narrow.", "The magnetic order is undecided, since the lowest states are too close to rank with confidence.", "The electrons with a U may settle in several states, and this is the lowest that a search found in this cell."]}, "run_times": {"this_property": ["Our DFT code, r²SCAN+U single point with density of states (56 atoms, 48 k-points, 294-point k-mesh for the density of states, spin-polarised): 16 min on 16 vCPUs (AMD EPYC)."]}}